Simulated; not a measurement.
{"material": "amorphous Zr₅₈Hf₂₃Sr₁₉ oxide", "family": "amorphous high-κ oxides", "design": {"base": "Zr", "second": "Sr", "second_percent": 19, "third": "Hf", "third_percent": 23, "fourth": null, "fourth_percent": 0, "nitrogen": 0}, "nominal_atomic_percent": {"Hf": 8.19, "O": 64.41, "Sr": 6.76, "Zr": 20.64}, "method": "The learned potential PET-MAD-S 1.6 cooled 6 melts of about 101 atoms (starting temperature 4100 to 4500 K) at 90 to 99 K/ps, with its pressure corrected to DFT's, to 45% of their starting temperature, and then to 300 K in a few ps. r²SCAN+rVV10 then relaxed each glass's atoms and volume at 0 K. Springs kept the hot anions from pairing. So fast a quench leaves more disorder than a real glass has, and the composition may really crystallise or unmix. VASP then calculated the cells in r²SCAN+rVV10 at one k-point, without spin. A cell counts as relaxed if no force is over 0.15 eV/Å. A learned potential proposes how the ions follow a strain or a field, and directions in which it slides are pinned. That can leave one cell's modulus a fifth too high. The moduli are Voigt's averages, an upper bound. Neighbours are counted within 1.32 times the cation's usual distance to its three nearest anions, and their means are over the cations. The mean bond length averages each kind of bond's median. The formation energy is from the elements' crystals and molecules, whose runs had their own cutoff and k-meshes, with no correction. The electrons' responses are plain r²SCAN's. The spectrum is of independent electrons on a finer mesh, with the empty bands raised by HSE06's shift. Tauc's line is fitted where α is 30,000 to 200,000 per cm, and no gap is given where it ends well below the cells' lowest transitions. The index is at 633 nm, from ε∞ in a finite field, with that spectrum's dispersion.", "check_against_measurements": {"summary": "Against measurements on dense films and bulk glasses of oxides and oxynitrides, this method's mean error, and its root-mean-square error in a change, were: density 1% low and 5% (45 cases); Young's modulus 18% low and 21% (29 cases); index 1% high and 3% (34 cases); dielectric constant κ 3% low and 37% (76 cases); Tauc gap 13% low and 23% (31 cases, and 1 with no value). Over amorphous materials of all sorts, they were 1% high and 2% for 50 bond lengths, and 1% high and 13% for 53 coordination numbers. No formation energy or thermal conductivity was compared.", "properties": {"density": {"bar": "met", "least_change_taken_as_resolved": "12%"}, "Young's modulus": {"bar": "missed, with an error in a change of 21% (23% among films), against a bar of 11% and 64% for predicting no change", "least_change_taken_as_resolved": "26%"}, "refractive index": {"bar": "missed, with an error in a change of 4.1% among films, against a bar of 3.5% and 19% for predicting no change", "least_change_taken_as_resolved": "7%"}, "dielectric constant κ": {"bar": "missed, with an error in a change of 37% (45% among films), against a bar of 15% and 90% for predicting no change", "least_change_taken_as_resolved": "57%"}, "Tauc gap": {"bar": "missed, with an error in a change of 23%, against a bar of 9% and 39% for predicting no change", "least_change_taken_as_resolved": "26%"}, "mean bond length": {"bar": "missed, with an error in a change of 2.7% among films, against a bar of 2% and 22% for predicting no change", "least_change_taken_as_resolved": "4%"}, "mean coordination number": {"bar": "missed, with an error in a change of 13% (15% among films), against a bar of 10% and 69% for predicting no change", "least_change_taken_as_resolved": "17%"}}}, "known_limit": "In the comparison with measurements, five of nine films with much La or Zr had a calculated κ of 1.6 to 1.8 times the measured one, though two of LaLuO₃ had a third too little. So a rise in κ that comes from adding either may not be real.", "density_g_per_cm3": {"mean": 6.211, "standard_error": 0.049, "cells": 6}, "youngs_modulus_gpa": {"mean": 117.534, "standard_error": 6.466, "cells": 5}, "refractive_index": {"mean": 2.084, "standard_error": 0.014, "cells": 4}, "static_dielectric_constant": {"mean": 22.122, "standard_error": 1.54, "cells": 4}, "tauc_gap_ev": {"mean": 5.193, "standard_error": 0.03, "cells": 4}, "mean_coordination": {"mean": 6.567, "standard_error": 0.087, "cells": 6}, "mean_bond_length_angstrom": {"mean": 2.229, "standard_error": 0.007, "cells": 6}, "formation_energy_ev_per_atom": {"mean": -3.635, "standard_error": 0.006, "cells": 6}, "reuss_lower_bound_on_youngs_modulus_gpa": 100.7, "neighbours": {"Hf": {"O": {"number": 6.306, "median_distance_angstrom": 2.099}}, "O": {"Hf": {"number": 0.794, "median_distance_angstrom": 2.099}, "Sr": {"number": 0.807, "median_distance_angstrom": 2.622}, "Zr": {"number": 2.028, "median_distance_angstrom": 2.123}}, "Sr": {"O": {"number": 7.659, "median_distance_angstrom": 2.622}}, "Zr": {"O": {"number": 6.312, "median_distance_angstrom": 2.123}}}, "spectrum": {"note": "Near and below the gap it includes the defect states that so fast a quench leaves.", "photon_energy_ev": [4.2, 4.7, 5.2, 5.7, 6.2, 6.7, 7.2, 7.7, 8.2], "epsilon_2": [0.0, 0.006, 0.041, 0.433, 1.538, 3.184, 4.564, 5.287, 5.45]}, "notes_on_the_results": {"remarks": ["Cell 2 gave no elastic constants. They came out unstable, which this method's noise can cause.", "HSE06's highest filled and lowest empty levels at Γ, which may be a defect's, lie 4.58, 5.09, 5.15, 5.11 eV apart in the cells. It puts the six levels on each side of the gap 1.11 eV further apart, on average, than r²SCAN does.", "Tauc's line is fitted to the cells' mean r²SCAN spectrum of independent electrons, raised by that much, where α is 30,000 to 200,000 cm⁻¹. α first reaches 10,000 cm⁻¹ at 5.40 eV and 100,000 cm⁻¹ at 5.95 eV.", "The cells' own indices are 2.074, 2.075, 2.063, 2.125, and those cells' mean density is 6.201 g/cm³."]}, "run_times": ["melt and quench on the learned potential PET-MAD-S 1.6 (with VASP's single points, to correct its pressure), 6 runs (99 to 101 atoms): 6,477 to 11,753 s each on 4 vCPUs (AMD EPYC).", "r²SCAN+rVV10 relaxation in VASP, 6 runs (99 to 101 atoms): 323 to 3,566 s each on 16 vCPUs (AMD EPYC, Intel Xeon).", "r²SCAN response to a field in VASP, 4 runs (99 to 101 atoms): 1,169 to 3,032 s each on 16 vCPUs (AMD EPYC, Intel Xeon).", "r²SCAN+rVV10 force constants in VASP, 4 runs (99 to 101 atoms): 620 to 1,246 s each on 16 vCPUs (AMD EPYC, Intel Xeon).", "r²SCAN+rVV10 elastic constants in VASP, 5 runs (99 to 101 atoms): 1,010 to 2,084 s each on 16 vCPUs (AMD EPYC, Intel Xeon).", "HSE06 levels in VASP, 4 runs (99 to 101 atoms): 384 to 724 s each on 16 vCPUs (AMD EPYC).", "r²SCAN optical spectrum in VASP, 4 runs (99 to 101 atoms): 517 to 1,488 s each on 16 vCPUs (AMD EPYC, Intel Xeon).", "r²SCAN+rVV10 elastic constants in VASP, with no result: 1,451 s on 16 vCPUs (Intel Xeon)."]}